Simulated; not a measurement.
{"formula": "Au2Sb3Xe2F19", "space_group": "P-1", "property": "effective masses", "method": {"name": "r²SCAN+rVV10 without spin–orbit coupling or phonons, as the bare bands' conductivity masses, averaged over each edge's carriers at 300 K", "program": "The DFT code and BoltzTraP2 26.3.1"}, "notes": ["A carrier's mass is the harmonic mean over directions.", "The distance to the next band is the least at one k-point, among the states within 0.1 eV of the edge.", "A density-of-states mass gives the effective density of states at 300 K, and can lie under the conductivity mass where a band isn't parabolic.", "Spin–orbit coupling on its heavy atoms can change the masses markedly.", "Values are capped at 50 mₑ. A heavier mass is only rough, and the interpolation's noise can make it far too light.", "Coordinates of k are in the reciprocal axes of the conventional cell."], "caution": "Some of these results are doubtful; see the notes after them.", "structure": {"cell": {"a": 6.37, "b": 8.586, "c": 9.074, "alpha": 98.62, "beta": 100.2, "gamma": 112.44}, "sites": [["Au", "2i", 0.0332, 0.7168, 0.6507], ["Sb", "1a", 0, 0, 0], ["Sb", "2i", 0.4729, 0.247, 0.6165], ["Xe", "2i", 0.2537, 0.6197, 0.8656], ["F", "1g", 0, 0.5, 0.5], ["F", "2i", 0.0311, 0.9523, 0.7898], ["F", "2i", 0.1419, 0.2413, 0.0206], ["F", "2i", 0.1577, 0.2408, 0.5479], ["F", "2i", 0.2269, 0.7442, 0.3121], ["F", "2i", 0.2941, 0.0003, 0.0738], ["F", "2i", 0.321, 0.004, 0.5822], ["F", "2i", 0.4006, 0.5081, 0.3487], ["F", "2i", 0.4249, 0.273, 0.816], ["F", "2i", 0.4886, 0.2297, 0.4101]], "relaxed_in": "r²SCAN+rVV10", "starting_structure": "a calculated one from the Materials Project"}, "values": {"electron_mass_mₑ": 19, "electron_masses_by_direction_mₑ": {"at 4° from [101]": 7.9, "at 22° from [011]": 47, "at 33° from [11−1]": "over 50"}, "electron_density_of_states_mass_mₑ": 16, "effective_density_of_conduction_states_at_300_K_per_cm3": 1.5e+21, "conduction_bottom_at": "zone-boundary point k = (−0.5, 0.5, 0.5)", "distance_to_the_next_conduction_band_eV": 2.15, "hole_mass_mₑ": 6.7, "hole_masses_by_direction_mₑ": {"at 4° from [101]": 2.6, "at 24° from the normal to the ac plane": 20, "at 31° from [10−1]": "over 50"}, "hole_density_of_states_mass_mₑ": 10, "effective_density_of_valence_states_at_300_K_per_cm3": 8.1e+20, "valence_top_at": "near k = (0.17, 0.13, 0.33)", "distance_to_the_next_valence_band_eV": 0.65}, "ground_state": {"method": "r²SCAN+rVV10", "program": "dft", "energy_above_hull_meV_per_atom": 1, "magnetic_order": "none"}, "notes_on_the_results": {"notes": ["Electrons, whose edge lies at the zone-boundary point k = (−0.5, 0.5, 0.5): 7.88 mₑ at 4° from [101], 46.8 at 22° from [011] and 140 at 33° from [11−1], with a harmonic mean of 19.3. Their density-of-states mass, with all bands and valleys, is 15.6 mₑ. At the edge's own wavevector, the next band lies 3.35 eV higher. Among the states within 0.1 eV of the edge, that vertical distance falls to about 2.15 eV.", "Holes, whose edge lies at a point near k = (0.17, 0.13, 0.33): 2.59 mₑ at 4° from [101], 20.4 at 24° from the normal to the ac plane and 65 at 31° from [10−1], with a harmonic mean of 6.67. Their density-of-states mass, with all bands and valleys, is 10.2 mₑ. At the edge's own wavevector, the next band lies 0.83 eV lower. Among the states within 0.1 eV of the edge, that vertical distance falls to about 0.65 eV.", "HSE06 puts the valence top at zone-boundary point k = (0, 0, 0.5), so the holes' masses may differ from these.", "The remaining notes are on the crystal's structure and ground state.", "In our tests on compounds of Rh, Ir, Pd, Pt or Au with oxygen or a halogen, so narrow a gap in r²SCAN+rVV10 was typically 45 to 65% narrower than HSE06's, which may itself be too wide."], "on_the_method": {"known_error": "We have no test on bands as narrow as its electrons' and holes', whose masses depend strongly on the functional, and whose real carriers often hop as small polarons."}}, "run_times": {"this_property": ["r²SCAN+rVV10 single point with band energies, 5 runs (26 atoms, 60 k-points): from 13 s (bands at 2 k-points) to 39 s (bands at 310 k-points) on 16 vCPUs (AMD EPYC), summing to 2.4 min.", "BoltzTraP2, band interpolation and Boltzmann transport (26 atoms, 2 bands, 341 irreducible k-points): 2 s on 4 vCPUs (Intel Xeon).", "Together these used 38 vCPU-minutes."]}}